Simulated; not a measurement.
{"what": "The passage of one Zr atom through monolayer 1H-MoTe₂ with one Te vacancy in the upper face.", "series": ["Metals through monolayer 1H-MoTe₂ with one Te vacancy in the upper face (the metal changes)", "Zr through openings in monolayer 1H-MoTe₂ (the opening changes)", "Zr through sheets with one chalcogen vacancy in the upper face (the sheet changes)"], "method": "Plane-wave PAW DFT in our DFT code, with a smooth cutoff about 450 eV, Gaussian smearing of 0.01 eV, a dipole correction and a search for lower electronic states at each minimum and top. Structures, and every value that names no other method, are from r²SCAN+rVV10 on Γ alone, at its own lattice constant. The values of HSE06+rVV10, rev-vdW-DF2, RPBE are single points at those structures, and not their own minima or saddles. HSE06's rVV10 has our DFT code's own fitted damping. RPBE has no dispersion. Each value under energies includes the change that r²SCAN+rVV10 gave on a Γ-centred 3×3 k-mesh. The periodic cell is neutral, with one guest, and the sheet free-standing, with no substrate, metal film or field. Energies are static, with no zero-point or thermal terms, and with collinear spin and no spin–orbit coupling.", "search": "The learned potential PET-MAD-S 1.6 proposed the structures: it dropped the atom on up to ten spots of each face (or of one, where they're alike) and put it at 16 random places in the sheet, all within 2.6 Å of the defect's middle, and relaxed 11 ways through, of which 1 had its minima relaxed in DFT. The minima and tops given here were then relaxed in r²SCAN+rVV10, with every atom free and the cell fixed, the tops by a climbing elastic band. The atom was also dropped into the widest channel, and straight over the potential's best landing, in r²SCAN+rVV10 itself. The path is the lowest over all those hops, which may be joined through copies by symmetry. Hops that looked far lower than the highest weren't climbed. No path was tried on which the atom stays behind in place of one of the sheet's, so a lower route may exist. The landings and the path were chosen on the coarser k-mesh. In choosing the deepest minimum, one more within 0.15 eV of the lowest was also compared on the finer one.", "lab_check": "The barriers are unchecked, as we found no measured one for a metal's passage through a known opening. Against related measurements, mostly on supported sheets or bulk crystals, r²SCAN+rVV10 missed two of our marks. Taking a top under the free atom's energy plus 0.3 eV as passable, it gave 4 of 5 reported outcomes (3 of them inferred with DFT's help), but not the only one that was blocked, Au at bilayer silica. For K on graphene it gave a binding 46% (0.46 eV) stronger, and a height just over 7% lower, than those on graphite, against marks of 25% and 7%. It met our marks on 6 bond lengths in graphene's holes (1.2% off on average; 4 are EXAFS fits of N-doped carbon powders) and on adatoms' sites and magnetism (5 of 6 right, but not Co's site).", "known_errors": "The search can miss a lower path or minimum. A second one, with other random starts and twice the effort, moved 5 of 58 random cases' barriers by over 0.1 eV: one down by 0.4 eV (53%), and four up by 8 to 14%. Another learned potential led DFT to a barrier over 0.1 eV lower in 2 of 27 (by 4 to 5%), and to such a deeper minimum in 1 of 28 (by 7% of its binding). Cells about twice as large moved 10 barriers by 0.05 eV on average (1.5% of their mean, but 45% of the smallest), and their binding energies by up to 7%, though the cases that depend most on the k-mesh weren't among them. In 4 cases VASP, on the same structures, differed by up to 0.02 eV in the barrier (at most 8%) and up to 0.13 eV in the binding energy (29% of that one).", "definitions": "A minimum counts if the guest has pulled none of the sheet's atoms from its place and lies within 3.4 Å of the defect's axis, or else only where no other was found. A landing is the lowest such one that an atom dropped from that side relaxed into, which can lie within the sheet, or at which the proposed paths stopped at over 2.3 Å from the middle on that side, if the way from there has the same top. A barrier is the path's top over that landing, so it leaves out the energy to get away again afterwards. The binding energy is the free atom's and the empty sheet's, less that of the deepest minimum that counts, which needn't lie on the path. A height is over the sheet's middle plane, as that lies about the atom. The solid metal is hcp Zr.", "empty_sheet": {"cell": "Mo21Te41", "unstrained_lattice_constant_A": 3.54, "faces_are_alike": false, "widest_straight_channel_radius_to_the_nuclei_A": 1.93, "cell_moment_muB": {"r²SCAN+rVV10": 0.0, "HSE06+rVV10": 0.0, "rev-vdW-DF2": 0.0, "RPBE": 0.0}, "highest_filled_and_lowest_empty_level_from_the_upper_vacuum_eV": {"r²SCAN+rVV10": [-5.1, -4.12], "HSE06+rVV10": [-5.35, -3.97]}, "about": "This is the lowest form that was found from starts near the plain cut. One whose atoms have hopped to other sites could be lower.", "largest_move_as_the_opening_relaxed_A": 0.22}, "free_atom_moment_muB": {"r²SCAN+rVV10": 4.0, "HSE06+rVV10": 4.0, "rev-vdW-DF2": 2.0, "RPBE": 2.0}, "outcome": "On the way from below the atom meets a trap, out of which it has to climb about 2.0 eV in r²SCAN+rVV10, more than the barrier from that side. In r²SCAN+rVV10 the opening holds the atom 4.6 eV more tightly than the perfect sheet does, so getting away costs more than passing.", "energies": {"barrier_from_above_eV": {"r²SCAN+rVV10": 4.25, "HSE06+rVV10": 4.13, "rev-vdW-DF2": 4.73, "RPBE": 4.4}, "barrier_from_below_eV": {"r²SCAN+rVV10": 0.18, "HSE06+rVV10": 0.12, "rev-vdW-DF2": 0.28, "RPBE": 0.26}, "binding_energy_eV": {"r²SCAN+rVV10": 6.86, "HSE06+rVV10": 7.43, "rev-vdW-DF2": 7.11, "RPBE": 6.2}, "top_over_the_free_atom_eV": {"r²SCAN+rVV10": -2.61, "HSE06+rVV10": -3.3, "rev-vdW-DF2": -2.38, "RPBE": -1.8}, "deepest_minimum_over_the_solid_metal_eV": {"r²SCAN+rVV10": -0.91}, "top_over_the_solid_metal_eV": {"r²SCAN+rVV10": 3.35}, "deepest_minimum_over_an_adatom_on_the_perfect_sheet_eV": {"r²SCAN+rVV10": -4.62, "HSE06+rVV10": -4.84, "rev-vdW-DF2": -4.72, "RPBE": -4.42}, "top_over_an_adatom_on_the_perfect_sheet_eV": {"r²SCAN+rVV10": -0.36, "HSE06+rVV10": -0.72, "rev-vdW-DF2": 0.01, "RPBE": -0.03}}, "agreement": {"barrier_from_above": "The 4 functionals span 0.60 eV (14% of r²SCAN+rVV10's value), and agree on the sign.", "binding_energy": "The 4 functionals span 1.23 eV (18% of r²SCAN+rVV10's value), and agree on the sign.", "top_over_the_free_atom": "The 4 functionals span 1.50 eV (57% of r²SCAN+rVV10's value), and agree on the sign."}, "rates": {"about": "log₁₀ of the passages a second of an atom at the upper landing, by Arrhenius's law with an assumed, and not calculated, attempt frequency of 10¹³ per second. It leaves out getting away on the far side, and the atom's leaving by easier ways.", "at_100_C": {"r²SCAN+rVV10": -44.4, "HSE06+rVV10": -42.8, "rev-vdW-DF2": -50.9, "RPBE": -46.4, "spread_in_decades": 8.1}, "at_400_C": {"r²SCAN+rVV10": -18.8, "HSE06+rVV10": -17.9, "rev-vdW-DF2": -22.4, "RPBE": -19.9, "spread_in_decades": 4.5}}, "landing_from_above": {"height_A": 1.96, "nearest_neighbours_A": {"Mo": [2.72, 2.72, 2.72]}, "guest_hirshfeld_moment_muB": 0.0, "guest_bader_charge_e": 1.19, "largest_move_of_a_sheet_atom_A": 0.09, "cell_moment_muB": {"r²SCAN+rVV10": 0.0, "HSE06+rVV10": 0.0, "rev-vdW-DF2": 0.0, "RPBE": 0.0}, "highest_filled_and_lowest_empty_level_from_the_upper_vacuum_eV": {"r²SCAN+rVV10": [-4.76, -3.74], "HSE06+rVV10": [-5.02, -3.62]}}, "landing_from_below": {"height_A": -3.49, "nearest_neighbours_A": {"Te": [2.78, 2.79, 2.79], "Mo": [3.43]}, "guest_hirshfeld_moment_muB": 1.64, "guest_bader_charge_e": 1.12, "largest_move_of_a_sheet_atom_A": 0.19, "cell_moment_muB": {"r²SCAN+rVV10": 4.0, "HSE06+rVV10": 4.0, "rev-vdW-DF2": 4.0, "RPBE": 4.0}, "highest_filled_and_lowest_empty_level_from_the_upper_vacuum_eV": {"r²SCAN+rVV10": [-4.67, -4.13], "HSE06+rVV10": [-5.08, -4.07]}}, "top_of_the_path": {"height_A": -3.39, "nearest_neighbours_A": {"Te": [2.78, 2.82, 2.82], "Mo": [3.27]}, "guest_hirshfeld_moment_muB": 1.72, "guest_bader_charge_e": 1.05, "largest_move_of_a_sheet_atom_A": 0.78, "cell_moment_muB": {"r²SCAN+rVV10": 0.0, "HSE06+rVV10": 0.0, "rev-vdW-DF2": 0.0, "RPBE": 0.0}, "highest_filled_and_lowest_empty_level_from_the_upper_vacuum_eV": {"r²SCAN+rVV10": [-4.54, -4.11], "HSE06+rVV10": [-4.67, -4.06]}, "energy_of_bending_the_sheet_alone_eV": 0.97}, "path": {"about": "From above to below, in r²SCAN+rVV10, without the finer mesh. Energies count from the landing from above, and the images' include the smearing's entropy.", "steps": [{"minimum_eV": 0.0, "height_A": 1.96, "nearest_neighbours_A": {"Mo": [2.72, 2.72, 2.72]}}, {"hop": "not climbed, as it looked far lower than the highest"}, {"minimum_eV": 0.08, "height_A": 1.27, "nearest_neighbours_A": {"Mo": [2.77, 2.77, 2.77], "Te": [2.96]}}, {"hop": "not climbed, as it looked far lower than the highest"}, {"minimum_eV": 0.45, "height_A": 0.33, "nearest_neighbours_A": {"Mo": [2.73, 2.75, 3.15, 3.3], "Te": [2.78, 2.98, 3.02, 3.27]}}, {"hop": "climbed", "top_eV": 2.01, "images_height_A": [0.33, 0.24, 0.14, 0.12, 0.11], "images_eV": [0.45, 0.96, 2.01, 1.81, 1.7], "images_cell_moment_muB": [0.0, 0.0, 0.0, 0.0, 2.0]}, {"minimum_eV": 1.7, "height_A": 0.11, "nearest_neighbours_A": {"Te": [2.76, 2.89, 2.9, 3.01, 3.24], "Mo": [2.81, 2.83, 2.9]}}, {"hop": "climbed", "top_eV": 2.05, "images_height_A": [0.11, -0.01, -0.05, -0.1, -0.16, -0.16, -0.2, -0.25, -0.28], "images_eV": [1.7, 1.73, 1.79, 1.73, 1.71, 2.05, 1.39, 0.67, 0.45], "images_cell_moment_muB": [2.0, 2.0, 2.0, 2.0, 2.0, 0.0, 0.0, 0.0, 0.0], "its_dips_relaxed": [{"minimum_eV": 1.7, "height_A": -0.16, "nearest_neighbours_A": {"Te": [2.76, 2.89, 2.9, 3.01, 3.24], "Mo": [2.81, 2.82, 2.9]}}]}, {"minimum_eV": 0.45, "height_A": -0.28, "nearest_neighbours_A": {"Mo": [2.73, 2.75, 3.15, 3.3], "Te": [2.78, 2.98, 3.02, 3.27]}}, {"hop": "not climbed, as it looked far lower than the highest"}, {"minimum_eV": 0.08, "height_A": -1.46, "nearest_neighbours_A": {"Mo": [2.77, 2.77, 2.77], "Te": [2.97]}}, {"hop": "climbed", "top_eV": 4.23, "images_height_A": [-1.46, -1.59, -1.91, -2.88, -3.39, -3.49], "images_eV": [0.08, 0.8, 2.17, 3.61, 4.23, 4.06], "images_cell_moment_muB": [0.0, 0.0, 2.0, 0.0, 0.0, 4.0]}, {"minimum_eV": 4.06, "height_A": -3.49, "nearest_neighbours_A": {"Te": [2.78, 2.79, 2.79], "Mo": [3.43]}}], "crosses_this_far_from_the_axis_A": 1.7}, "structures": {"about": "Cartesian positions in Å, from r²SCAN+rVV10, of the guest and of 24 of the sheet's atoms about its way.", "cell": [[15.928, 3.065, 0.0], [-10.619, 12.261, 0.0], [0.0, 0.0, 18.0]], "empty": ["Mo -1.62 0.94 -0.09", "Te 0.00 0.00 -2.02", "Mo -3.53 4.06 0.01", "Te -1.71 2.95 1.76", "Te -1.78 3.03 -1.82", "Mo 3.49 -2.02 -0.03", "Mo 1.62 0.93 -0.09", "Te 3.41 0.00 1.76", "Te 3.51 0.03 -1.82", "Mo 0.00 4.03 -0.03", "Te 1.71 2.94 1.76", "Te 1.78 3.02 -1.81", "Mo 5.28 1.02 0.01", "Mo 3.53 4.06 0.02", "Te 5.30 3.05 1.82", "Te 5.32 3.07 -1.76", "Mo -3.49 -2.02 -0.03", "Te -1.70 -2.95 1.76", "Te -1.73 -3.06 -1.82", "Te -3.40 0.01 1.76", "Te -3.51 0.03 -1.81", "Mo -0.01 -1.87 -0.09", "Te 1.69 -2.94 1.76", "Te 1.72 -3.06 -1.81"], "landing_from_above": ["Zr 0.00 0.00 1.77", "Mo -1.68 0.96 -0.14", "Te 0.00 0.00 -2.03", "Mo -3.51 4.05 0.02", "Te -1.68 2.96 1.76", "Te -1.76 3.10 -1.85", "Mo 3.54 -2.05 -0.03", "Mo 1.67 0.97 -0.14", "Te 3.40 -0.02 1.76", "Te 3.56 -0.03 -1.85", "Mo 0.01 4.09 -0.03", "Te 1.69 2.96 1.76", "Te 1.77 3.10 -1.85", "Mo 5.27 1.02 0.02", "Mo 3.52 4.05 0.02", "Te 5.29 3.05 1.83", "Te 5.31 3.06 -1.76", "Mo -3.55 -2.04 -0.03", "Te -1.72 -2.94 1.76", "Te -1.81 -3.07 -1.85", "Te -3.41 -0.01 1.76", "Te -3.57 -0.02 -1.85", "Mo 0.01 -1.94 -0.14", "Te 1.72 -2.94 1.76", "Te 1.81 -3.08 -1.85"], "landing_from_below": ["Zr 1.80 1.04 -3.60", "Mo -1.75 1.06 -0.13", "Te -0.08 -0.05 -1.87", "Mo -3.52 4.08 0.01", "Te -1.72 2.98 1.78", "Te -1.80 3.10 -1.87", "Mo 3.52 -2.10 -0.04", "Mo 1.74 1.00 -0.17", "Te 3.42 -0.01 1.71", "Te 3.63 -0.05 -1.81", "Mo -0.06 4.10 -0.04", "Te 1.70 2.96 1.71", "Te 1.77 3.17 -1.81", "Mo 5.32 1.04 0.00", "Mo 3.56 4.09 0.00", "Te 5.29 3.05 1.82", "Te 5.33 3.08 -1.79", "Mo -3.52 -2.03 -0.01", "Te -1.70 -2.97 1.76", "Te -1.79 -3.11 -1.83", "Te -3.42 0.02 1.76", "Te -3.58 0.00 -1.83", "Mo 0.04 -2.05 -0.13", "Te 1.72 -2.99 1.78", "Te 1.78 -3.12 -1.86"], "top_of_the_path": ["Zr 1.44 0.85 -3.39", "Mo -2.09 1.19 -0.06", "Te -0.08 -0.05 -1.25", "Mo -3.42 4.15 -0.01", "Te -1.73 3.05 1.84", "Te -1.79 3.11 -1.93", "Mo 3.45 -2.02 -0.05", "Mo 2.07 1.20 -0.20", "Te 3.46 0.00 1.77", "Te 3.69 -0.08 -1.96", "Mo -0.03 4.00 -0.05", "Te 1.73 3.00 1.77", "Te 1.78 3.25 -1.96", "Mo 5.31 0.94 -0.02", "Mo 3.48 4.14 -0.02", "Te 5.28 3.05 1.73", "Te 5.32 3.07 -1.74", "Mo -3.42 -1.98 0.02", "Te -1.75 -3.04 1.87", "Te -1.84 -3.12 -1.89", "Te -3.51 0.00 1.87", "Te -3.62 -0.03 -1.89", "Mo -0.01 -2.41 -0.06", "Te 1.78 -3.03 1.84", "Te 1.80 -3.12 -1.93"]}, "run_times": ["relaxation with r²SCAN+rVV10 in our DFT code (3 atoms): 9 s on 8 vCPUs (AMD EPYC).", "starting structures, relaxed by the learned potential PET-MAD-S 1.6 (62 atoms): 33 s on 4 vCPUs (AMD EPYC).", "r²SCAN+rVV10 relaxations in our DFT code, with searches for lower electronic states, 27 runs (62 to 63 atoms): 121 to 3,088 s each on 16 vCPUs (AMD EPYC, AMD EPYC 9755, Intel Xeon).", "a search for resting places and paths, by the learned potential PET-MAD-S 1.6 (63 atoms): 1,188 s on 8 vCPUs (AMD EPYC).", "r²SCAN+rVV10 climbing elastic band in our DFT code, with a search for lower electronic states at its top, 4 runs (63 atoms): 1,864 to 5,156 s each on 16 vCPUs (AMD EPYC, Intel Xeon).", "single points in our DFT code, with searches for lower electronic states, by r²SCAN+rVV10, rev-vdW-DF2, RPBE, 6 runs (1 to 63 atoms): 116 to 1,996 s each on 16 vCPUs (AMD EPYC, AMD EPYC 9755, Intel Xeon).", "HSE06+rVV10 single point in our DFT code, started from r²SCAN+rVV10's, with searches for lower electronic states, 3 runs (63 atoms): 62 to 98 s each on one H100.", "single points in our DFT code, with searches for lower electronic states, by r²SCAN+rVV10 (62 atoms): 567 s on 16 vCPUs (Intel Xeon).", "HSE06+rVV10 single point in our DFT code, started from r²SCAN+rVV10's, with searches for lower electronic states, 2 runs (1 to 62 atoms): 15 to 49 s each on one H200.", "r²SCAN+rVV10 single points of the free atom in our DFT code, from 2 starts of its spin, with searches for lower electronic states (1 atoms): 251 s on 8 vCPUs (Intel Xeon).", "rev-vdW-DF2 single points of the free atom in our DFT code, from 2 starts of its spin, with searches for lower electronic states (1 atoms): 97 s on 8 vCPUs (AMD EPYC).", "RPBE single points of the free atom in our DFT code, from 2 starts of its spin, with searches for lower electronic states (1 atoms): 145 s on 8 vCPUs (Intel Xeon).", "HSE06+rVV10 single points of the free atom in our DFT code, from 2 starts of its spin, with searches for lower electronic states (1 atoms): 185 s on 8 vCPUs (AMD EPYC).", "r²SCAN+rVV10 relaxation of the solid metal in our DFT code (2 atoms): 18 s on 8 vCPUs (Intel Xeon)."]}